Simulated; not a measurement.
{"formula": "Cd2Si2As3P", "space_group": "C2", "property": "surface energy and band edges", "of": {"face": "(1 1 0)", "terminations": ["half a plane of As, with Cd at 0.57 Å beneath it as cut", "half a plane of As, with Cd at 0.68 Å beneath it as cut"]}, "method": {"name": "r²SCAN on a slab, with HSE06 for the band edges that are marked so", "program": "dft", "known_error": "In our tests on ten faces, ionisation energies were on average 0.4 eV off in HSE06 and 0.8 in r²SCAN, and up to 1.1 and 1.7 too low (MgO), and seven faces' affinities 0.3 and 0.4 eV off on average, and up to 0.9 and 1.2; the surface energy is untested."}, "notes": ["The band edges are the crystal's own, and leave out the face's states in the gap, which either side may hold.", "The cut leaves half of one plane on each side, and a face that ends in a whole plane can have very different values.", "The cut breaks 5.6 Cd–As (2.64 to 2.66 Å), 2.8 Cd–P (2.57 Å) and 2.8 Si–As (2.36 Å) bonds per nm², for the two new faces together.", "The slab's two sides differ, so its energy and stress are their means, and any pair of numbers is in the order of the terminations.", "The slab is bare and stoichiometric. A learned potential (PET-OMat) chose its cut and starting positions, from which r²SCAN relaxed it, with its middle held. A reconstruction may have been missed.", "The remaining notes are on the crystal's structure and ground state.", "The gap in r²SCAN is typically 20 to 30% too narrow, by our tests."], "caution": "Some of these results are doubtful; see the notes after them.", "structure": {"cell": {"a": 12.241, "b": 5.881, "c": 5.841, "beta": 117.92}, "sites": [["Cd", "4c", 0.1211, 0, 0.8625], ["Si", "4c", 0.1229, 0.5128, 0.378], ["As", "2a", 0, 0.3002, 0], ["As", "4c", 0.2496, 0.7607, 0.2888], ["P", "2b", 0, 0.7113, 0.5]], "relaxed_in": "r²SCAN", "starting_structure": "a calculated one from the Open Quantum Materials Database", "slab": {"atoms": 64, "thickness_A": 20.7, "surface_cell": {"a": 6.79, "b": 10.75, "gamma": 100.0}}}, "values": {"mean_surface_energy_J_per_m2": 0.75, "ionisation_energy_eV": [4.7, 4.82], "electron_affinity_eV": [3.32, 3.45], "ionisation_energy_hse06_eV": [4.85, 4.98], "electron_affinity_hse06_eV": [3.13, 3.26], "empty_surface_states_below_conduction_bottom_eV": 0.48, "mean_tensile_surface_stress_averaged_over_directions_N_per_m": 2.0, "outer_atoms_move_out_from_slab_middle_A": [{"As": -0.28}, {"As": -0.39}]}, "ground_state": {"method": "r²SCAN", "program": "dft", "energy_above_hull_meV_per_atom": 3, "magnetic_order": "none"}, "notes_on_the_results": {"notes": ["Relaxing forms new As–P bonds of 2.44 Å.", "It moves Cd atoms by up to 2.3 Å, so the values are of a face that has rearranged, and may no longer end as it was cut.", "Another cut of this face, which the learned potential puts about as low or lower, wasn't calculated to the end or failed a check."]}, "run_times": {"this_property": ["The learned potential PET-OMat, first guess at the structure, which DFT may not use (8 atoms): 14 s on 4 vCPUs (Intel Xeon).", "The learned potential PET-OMat, screening and relaxations of candidate slabs, 3 runs (at most 128 atoms): from 54 s (1 face) to 5.7 min (15 faces) on 16 vCPUs, summing to 7.8 min.", "r²SCAN relaxation in a fixed cell, 6 runs (cell with vacuum): from 61 s (48 atoms, 6 k-points, 6 steps) to 2.1 min (72 atoms, 8 k-points, 6 steps) on 16 vCPUs (AMD EPYC), summing to 9.7 min.", "r²SCAN single point, 19 runs: from 18 s (16 atoms, 105 k-points) to 4.7 min (64 atoms, 48 k-points, cell with vacuum) on 16 vCPUs (AMD EPYC), summing to 23 min.", "r²SCAN single point, 4 runs: from 12 s (8 atoms, 60 k-points) to 23 s (8 atoms, 170 k-points) on 4 vCPUs (AMD EPYC), summing to 65 s.", "r²SCAN single point with band energies, 3 runs (cell with vacuum): from 1.9 min (64 atoms, 6 k-points, bands at 17 k-points) to 3.1 min (72 atoms, 10 k-points, bands at 18 k-points) on 16 vCPUs (AMD EPYC), summing to 7.5 min.", "r²SCAN single point with band energies, 2 runs (8 atoms, bands at 1 k-point): 7 s (42 k-points) and 9 s (75 k-points) on 4 vCPUs (AMD EPYC).", "HSE06 single point with band energies (8 atoms, 75 k-points, bands at 5 k-points): 25 s on 16 vCPUs (AMD EPYC).", "HSE06 single point (48 atoms, 6 k-points, cell with vacuum): 40 min on 32 vCPUs (AMD EPYC).", "HSE06 single point, 2 runs (48 atoms, cell with vacuum): 38 min (4 k-points) and 43 min (6 k-points) on 16 vCPUs (AMD EPYC).", "Together these used 56 vCPU-hours.", "These runs were for 5 cuts of its faces together."]}}